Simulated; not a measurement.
{"formula": "Ag3PdF7", "space_group": "Cm", "property": "large polarons", "method": {"name": "r²SCAN, by Fröhlich's model and Feynman's solution of it, from the band masses, the Born charges and the vibrations at Γ", "program": "dft", "known_error": "In our tests on six simple semiconductors and halides, the electrons' coupling lay within 20% of the value that follows from measurements in five (listed by Devreese, arXiv:cond-mat/0004497) and was half of it in CuCl (whose measured phonon we took from memory), and holes, edges of d or f bands and compounds of Pb, Bi or Po weren't tested."}, "notes": ["Masses are in electron masses, at the polar phonons' energy from each band edge, and α is the Fröhlich coupling. The model leaves out short-range forces, which can trap a carrier whatever its α.", "Here k is in the reciprocal vectors of the cell that is given.", "The remaining notes are on the crystal's structure and ground state.", "r²SCAN puts Cu's and Ag's filled d levels too high, so such a compound's gap is typically 1 to 2 eV too narrow, and can close."], "caution": "Some of these results are doubtful; see the notes after them.", "values": {"electron_frohlich_coupling": null, "electron_polaron_binding_meV": null, "electron_polaron_mass_m_e": null, "hole_frohlich_coupling": null, "hole_polaron_binding_meV": null, "hole_polaron_mass_m_e": null, "mean_longitudinal_polar_phonon_meV": null}, "structure": {"cell": {"a": 7.78, "b": 7.771, "c": 5.798, "beta": 118.3}, "sites": [["Ag", "2a", 0, 0, 0], ["Ag", "4b", 0.0012, 0.2366, 0.406], ["Pd", "2a", 0.4944, 0, -0.0852], ["F", "2a", 0.3564, 0, 0.1218], ["F", "2a", 0.6437, 0, 0.7268], ["F", "2a", 0.98, 0, 0.602], ["F", "4b", 0.1586, 0.3161, 0.1444], ["F", "4b", 0.3318, 0.1788, 0.6825]], "relaxed_in": "r²SCAN", "starting_structure": "a calculated one from the Alexandria database"}, "ground_state": {"method": "r²SCAN", "program": "dft", "energy_above_hull_meV_per_atom": 29, "magnetic_order": "none"}, "notes_on_the_results": {"notes": ["A polar vibration is so soft that the coupling depends on small errors in the forces. The lowest polar one lies at 38 cm⁻¹, and its kinetic energy is 69% Ag and 28% F. Adding (2.5 meV)² to the square of each vibration's energy changes the coupling by more than our limit of 8%.", "ε∞ is 6.32 and ε₀ is 11.0, and 1/ε∞ − 1/ε₀, as a mean over directions, is 0.0743. The longitudinal polar modes that screen most lie between 5 and 70 meV. One mean stands for them only roughly. Of all this, only ε∞ counts as a value.", "Electrons, at the zone-boundary point k = (0.5, 0.5, −0.5): the conductivity mass is 1.8, and α uses ⟨√m⟩² = 1.9. Summed over the polar modes, α is 3.20, and with a mean phonon of 18 meV the length √(ħ/2mω) is 10.5 Å. The polaron is bound by 60.7 meV, and its mass is 3.5. By direction and band, the masses run from about 1.1 to 3.7 or more, so one mass stands for them only roughly. None of these numbers for the electrons counts as a value, since they rest on that soft vibration, and since in r²SCAN another valley at a point near k = (0.76, 0, −0.34), or a flat stretch of the band, lies within 0.05 eV of their edge, and the model leaves that out.", "Holes, at a point near k = (0.43, 0, −0.47): the conductivity mass is 3.8, and α uses ⟨√m⟩² = 4.5. Summed over the polar modes, α is 5.32, and with a mean phonon of 18 meV the length √(ħ/2mω) is 6.9 Å. The polaron is bound by 101 meV, and its mass is 22. With the band's anisotropy, the coupling is taken to add to the polaron's mass as α = 5.75 would in a round band. By direction and band, the masses run from about 2.0 to 18 or more, so one mass stands for them only roughly. The polaron's mass is unsure, since at so strong a coupling it rises steeply with any error in α, and the carrier may trap itself. None of these numbers for the holes counts as a value, since they rest on that soft vibration.", "With so narrow a calculated gap, ε∞ and a light band's mass can be far off, and the polarons' values with them.", "The remaining notes are on the crystal's structure and ground state.", "The crystal's relaxation moved far from the starting structure."]}, "run_times": {"this_property": ["r²SCAN DFPT Γ-point phonons, permittivity and Born charges with their ground state (11 atoms, 144 k-points, further k-points of its own for the field's response): 2.1 min on 16 vCPUs (Intel Xeon).", "r²SCAN DFPT Γ-point phonons with their ground state (11 atoms, 567 k-points): 4.0 min on 16 vCPUs (Intel Xeon).", "r²SCAN single point with band energies, 2 runs (11 atoms, 144 k-points): 12 s (bands at 197 k-points) and 21 s (bands at 189 k-points) on 16 vCPUs.", "r²SCAN single point with band energies, 5 runs (11 atoms, 144 k-points): from 35 s (bands at 1 k-point) to 50 s (bands at 30 k-points) on 4 vCPUs (Intel Xeon), summing to 3.7 min.", "Together these used 2.0 vCPU-hours."]}}